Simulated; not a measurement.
{"formula": "LuInO3", "space_group": "Pnma", "property": "band gap under pressure", "method": {"name": "r²SCAN, from cells of slightly less and more volume with the shape and atoms relaxed, at 0 K", "program": "dft", "known_error": "In our tests of r²SCAN on nine mostly stiff crystals without moments, the gap's dE/d ln V was on average 1.0 eV from the measured one and its dE/dP 7 meV per GPa, though a soft crystal's error per GPa can be many times that."}, "notes": ["The remaining notes are on the crystal's structure and ground state.", "The gap in r²SCAN is typically 20 to 30% too narrow, by our tests."], "structure": {"cell": {"a": 5.719, "b": 8.158, "c": 5.402}, "sites": [["Lu", "4c", 0.0637, 0.25, 0.4744], ["In", "4a", 0, 0, 0], ["O", "4c", 0.4237, 0.25, 0.6518], ["O", "8d", 0.1907, 0.5799, 0.687]], "relaxed_in": "r²SCAN", "starting_structure": "a guess, made by putting other elements into a known structure and scaling its cell"}, "values": {"gap_slope_with_pressure_meV_per_GPa": 41.2, "gap_slope_with_log_volume_eV": -6.46, "least_direct_gap_slope_with_log_volume_eV": -6.46, "hydrostatic_bulk_modulus_GPa": 157}, "ground_state": {"method": "r²SCAN", "program": "dft", "energy_above_hull_meV_per_atom": 77, "band_gap_eV": 3.23, "magnetic_order": "none"}, "notes_on_the_results": {"notes": ["With 2% less and more volume (steps of 0.02 in ln V), and the shape and atoms relaxed, the pressure changes by +3.30 and −2.97 GPa, which is a bulk modulus of 157 GPa. Each 1% of volume changes a by 0.09%, b by 0.70% and c by 0.21%.", "The r²SCAN gap changes by +129 meV when squeezed and by −129 meV when stretched, so dE/d ln V is −6.46 eV and dE/dP is 41.2 meV per GPa.", "The gap stays direct, so the least direct gap has nearly the same slope.", "The remaining notes are on the crystal's structure and ground state.", "Another structure of this formula, one built by analogy in space group P6_3cm, lies 44 meV per atom below the crystal."]}, "run_times": {"this_property": ["r²SCAN relaxation in a fixed cell, 8 runs (20 atoms, 150 k-points): from 10 s (1 step) to 29 s (4 steps) on 16 vCPUs (AMD EPYC), summing to 2.2 min.", "r²SCAN single point with band energies, 3 runs (20 atoms, 36 k-points): from 9 s to 10 s (both of those: bands at 44 k-points) on 16 vCPUs (AMD EPYC), summing to 29 s.", "Together these used 43 vCPU-minutes."]}}